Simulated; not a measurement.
{"formula": "MgOsO4", "space_group": "Cmmm", "property": "Bader charges", "method": {"name": "r²SCAN, with Bader's analysis of the density", "program": "our DFT code", "known_error": "In our tests on over 100 crystals, our DFT code's and VASP's mean charges of an element differed by 0.01 e in the median, and by about 0.3 e at most, in perchlorates, where our DFT code's match a calculation with all the electrons."}, "notes": ["A Bader charge is not an oxidation state: in a salt it's usually smaller, and in an alloy it also counts how the atoms share the space.", "Our own script averages the atoms' charges, and gives any maximum of the density on a bond between two like atoms of a non-metal or metalloid to those atoms.", "The values leave out spin–orbit coupling."], "caution": "The crystal's structure or ground state is in some doubt; see the notes after the results.", "structure": {"cell": {"a": 6.386, "b": 6.496, "c": 3.132}, "sites": [["Mg", "2a", 0, 0, 0], ["Os", "2c", 0.5, 0, 0.5], ["O", "4h", 0.2194, 0, 0.5], ["O", "4i", 0, 0.3112, 0]], "relaxed_in": "r²SCAN", "starting_structure": "a calculated one, made by putting other elements into a structure from the Materials Project or the Crystallography Open Database and relaxing it with the learned potential PET-OMat"}, "values": {"mean_charges_e": {"Mg": 1.77, "Os": 2.56, "O": -1.08}, "mean_basin_volumes_Å3": {"Mg": 4.7, "Os": 10.4, "O": 12.5}}, "ground_state": {"method": "r²SCAN", "program": "our DFT code", "energy_above_hull_meV_per_atom": 5, "magnetic_order": "none"}, "notes_on_the_results": {"notes": ["The remaining notes are on the crystal's structure and ground state.", "In r²SCAN, a gap as narrow as this crystal's is often half the real one, or less."]}, "run_times": {"this_property": ["Our DFT code, r²SCAN single point with Bader charges (6 atoms, 576 k-points): 6 s on 4 vCPUs (AMD EPYC)."]}}